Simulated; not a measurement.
{"formula": "LiCl", "space_group": "Fm-3m", "property": "the optical frequencies, with the atoms that move in each", "method": {"name": "lattice dynamics at Γ, starting from the crystal as relaxed in SCAN", "program": "VASP 6.6.1", "run_in": "SCAN", "as_run": ["VASP calculated the vibrations at Γ from displacements in SCAN, for the relaxed crystal."], "in_general": "The harmonic frequencies at the zone centre of the primitive cell are calculated in the ground state's own method and magnetic order, for a metal or an insulator. They leave out the longitudinal shift, anharmonicity and the rest of the zone, so they can't show that a crystal is stable. Against 15 or more crystals' measurements, r²SCAN's and HSE06's highest frequency was typically 2 or 3% off, more if soft. Our DFT code gives the force constants, or VASP the forces on displaced atoms, from which our own scripts take them. The scripts impose the crystal's symmetry and the acoustic sum rule, and find the modes."}, "notes": ["VASP calculated the vibrations at Γ from displacements in SCAN, for the relaxed crystal."], "structure": {"cell": {"a": 5.104}, "sites": [["Li", "4a", 0, 0, 0], ["Cl", "4b", 0.5, 0.5, 0.5]], "relaxed_in": "SCAN", "starting_structure": "a measured one from the Crystallography Open Database"}, "values": {"lowest_optical_vibration_at_Γ_in_cm⁻¹": 199, "highest_vibration_at_Γ_without_the_longitudinal_shift_in_cm⁻¹": 199}, "notes_on_the_results": {"notes": ["Optical vibrations at Γ in cm⁻¹: 199 (×3). Its kinetic energy is 84% Li and 16% Cl. In a polar crystal these are the transverse frequencies.", "Each element's frequency in cm⁻¹, if one of its atoms moved in every primitive cell, all in step, with the other atoms held, as a root mean square over sites and directions: Li 182 and Cl 80. That leaves out the forces between an atom and its own copies, the nearest 3.6 Å away, so an atom that moved alone could be far faster. The root mean square of all the frequencies at Γ, with the three acoustic ones as zero, is 141 cm⁻¹."]}, "run_times": {"this_calculation": ["VASP, SCAN forces in one displaced cell for Γ phonons, 4 runs (2 atoms, 7×7×7 k-mesh): 20 to 24 s each on 16 vCPUs (AMD EPYC), summing to 89 s."]}}